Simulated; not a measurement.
{"material": "amorphous SiO₂/largely crystalline HfO₂ with an oxide layer of 50% Ce and 50% Nb", "family": "dipole layers between amorphous silica and largely crystalline hafnia", "design": {"dopant": "Nb", "codopant": "Ce", "share": 50}, "added_cations_1e14_per_cm2": {"Ce": 3.63, "Nb": 3.63}, "method": "Learned potentials made this structure. NEP89 quenched the two films, and PET-MAD relaxed them, and then, with every mass set to 25 u, melted the middle of the stack at 5000 K, held it at 3200 K for 4.5 ps, cooled it to 1400 K in 9 ps and then to 100 K, and relaxed it. r²SCAN at 500 eV (PAW, Γ point, dipole correction) then relaxed it for up to 12 steps, towards 0.12 eV/Å. Atoms tagged 0 stayed where the potentials put them, and those tagged 2 moved as one body. The undoped stacks' and crystalline oxides' values were calculated beforehand in the DFT code, with the same PAW files. A threshold shift is the vacuum step of a blank, which is the same stack with a layer of HfO₂, less this stack's.", "check_against_measurements": "This method missed its check: for six elements, differences between mean shifts were 0.32 V off, where 0.25 was allowed and predicting no change gives 0.44. That supports a large change's direction, and not its size. The other quantities are unchecked. No measured shift was compared for Ce. No measured shift was compared for Nb.", "limits": "There is no silicon channel, gate metal or fixed charge, and the layer was put at the interface by hand. The potentials have no explicit long-range electrostatics. PET-MAD's energies favour large dipoles more than r²SCAN's do, so it probably exaggerates differences between layers. The slab's free faces can set its gap. The melt's height is fixed by an assumed volume for each oxide, which the added thickness mostly repeats.", "note": "This is one small glass. Its step scatters from glass to glass by 0.6 to 1.2 V, depending on the layer, so only the mean of many is a prediction. A state's shares are as the DFT code divides it among the atoms, and another division would give other shares.", "zero_of_the_shifts": "The blank only adds HfO₂ to HfO₂, which should shift nothing, yet its vacuum step lies 0.26 ± 0.05 V from that of the stack with no layer, for an unknown cause. So the zero of these shifts is unsure by about that much, and those from the blank were mostly more negative than the measured ones.", "threshold_shift_of_all_cells_V": {"mean": -0.477, "standard_error": 0.052, "cells": 123, "mean_from_the_stack_with_no_layer": -0.204}, "r2SCAN": {"vacuum_step_hafnia_less_silica_eV": -1.967, "slab_gap_eV": 1.624, "highest_filled_state_shares": {"Si": 0.0, "O": 0.92, "Hf": 0.04, "Ce": 0.03, "Nb": 0.01}, "lowest_empty_state_shares": {"Si": 0.0, "O": 0.04, "Hf": 0.0, "Ce": 0.95, "Nb": 0.0}, "threshold_shift_V": 0.114, "largest_force_left_eV_per_angstrom": 0.092, "dopants": {"Ce": {"effective_coordination_number": 5.21, "oxygen_bond_angstrom": 2.247, "share_of_its_oxygens_on_Si": 0.2, "share_of_its_oxygens_on_Hf": 0.75}, "Nb": {"effective_coordination_number": 4.57, "oxygen_bond_angstrom": 1.917, "share_of_its_oxygens_on_Si": 0.32, "share_of_its_oxygens_on_Hf": 0.47}}, "Si_O_Si_bridges": 43, "oxygens_on_one_Si": 10, "O_O_bonds": 0}, "structure_from_the_learned_potentials": {"cell_angstrom": [10.5, 10.5, 30.0], "elements": "Si Si Si O O O O O Si O O O O O O O O O Si O Si O O O Si O O O O O Si O Si O O Si Si O Si Si Si O O O Si O O O Si O O Si O Si Si O O O O O O O O Si O O O Si Si O Si Si Hf O O Hf Hf O Hf O O O O O O Hf O Hf O Hf Hf O O Hf Hf O O O O Hf O O Hf O O O O Hf Hf Hf O Hf O O O O O Hf O O O O O Hf O Hf Hf O Hf O O O Hf O Hf O O O O O Hf O O O O O Ce O O O Nb Ce O O O Nb O O O O Nb Ce O Nb O O O Ce O O", "tags": "10100011001001011011010010101011010110001111011001101101000110010101100012212221222112122222121212221112112111221111212111212122111122222121112111111111111111111111111111", "positions_angstrom": [[4.67, 8.563, 11.346], [5.356, 6.507, 6.057], [5.525, 1.622, 9.359], [4.18, 5.397, 5.896], [1.628, 4.806, 5.824], [1.114, 8.47, 7.991], [4.829, 2.446, 10.519], [5.512, 4.126, 12.432], [8.049, 5.33, 6.269], [6.78, 2.412, 8.722], [1.403, 8.885, 16.694], [6.089, 2.103, 6.205], [2.906, 4.525, 8.12], [4.287, 8.392, 17.965], [0.042, 10.028, 6.192], [7.553, 1.119, 12.014], [4.07, 7.516, 12.388], [6.75, 5.894, 5.464], [2.855, 5.563, 9.385], [8.754, 8.197, 14.067], [1.043, 8.726, 6.399], [5.412, 7.918, 10.044], [2.514, 9.02, 5.84], [9.442, 9.755, 8.525], [0.643, 1.724, 9.675], [4.476, 9.098, 7.743], [3.458, 9.438, 10.762], [7.927, 3.803, 6.777], [2.508, 0.154, 15.051], [8.487, 1.21, 6.974], [9.051, 0.42, 11.768], [0.808, 9.228, 10.494], [0.017, 8.71, 9.149], [0.844, 3.273, 9.943], [3.513, 2.834, 6.183], [2.055, 9.111, 15.231], [9.844, 9.387, 14.325], [0.571, 7.324, 5.738], [4.574, 1.642, 6.556], [4.758, 7.742, 8.577], [4.31, 3.655, 11.448], [9.991, 1.242, 10.753], [6.085, 0.212, 9.916], [4.078, 2.207, 14.848], [0.358, 5.767, 6.177], [2.033, 0.96, 9.954], [0.83, 8.764, 14.19], [5.62, 6.753, 7.64], [9.351, 6.058, 8.703], [1.429, 5.706, 10.187], [9.33, 4.956, 9.89], [4.083, 9.208, 6.162], [3.843, 4.903, 10.507], [0.27, 4.619, 10.621], [9.804, 0.37, 7.396], [9.637, 7.425, 9.492], [4.896, 7.964, 5.438], [0.142, 5.61, 7.798], [4.504, 1.344, 8.161], [8.325, 9.599, 11.076], [9.192, 9.101, 20.013], [0.369, 1.413, 8.101], [4.37, 0.25, 5.738], [4.024, 7.02, 13.925], [9.456, 5.36, 5.442], [4.544, 3.261, 18.464], [3.315, 7.041, 8.743], [2.058, 10.196, 10.957], [6.856, 10.316, 11.268], [8.207, 6.273, 7.589], [3.06, 4.377, 6.497], [7.349, 2.369, 7.186], [8.211, 4.417, 20.629], [9.924, 5.175, 24.506], [6.427, 7.982, 24.561], [8.103, 7.434, 19.721], [1.178, 9.133, 24.13], [9.926, 10.425, 24.507], [8.175, 3.883, 24.135], [8.365, 5.262, 18.813], [1.176, 7.663, 22.74], [1.174, 5.139, 22.548], [2.925, 5.176, 24.502], [2.372, 3.799, 19.857], [5.807, 9.434, 12.129], [2.926, 1.3, 23.032], [0.004, 4.445, 12.203], [8.178, 9.132, 24.135], [6.423, 2.733, 24.562], [6.425, 1.296, 23.037], [1.175, 3.883, 24.13], [8.173, 2.412, 22.748], [6.309, 1.163, 20.971], [2.927, 6.549, 23.032], [8.068, 0.284, 20.196], [4.684, 10.389, 22.549], [1.579, 6.158, 18.415], [2.927, 7.986, 24.557], [4.681, 5.14, 22.55], [4.676, 3.883, 24.132], [0.602, 0.752, 18.664], [2.602, 6.414, 20.908], [0.998, 5.261, 20.301], [8.176, 7.662, 22.746], [4.238, 5.023, 16.516], [8.656, 2.816, 14.458], [8.175, 5.136, 22.552], [10.271, 9.382, 17.785], [9.772, 5.624, 17.305], [4.559, 1.845, 16.926], [4.678, 7.664, 22.744], [9.924, 1.297, 23.035], [2.999, 1.146, 20.861], [10.059, 0.986, 20.879], [6.326, 3.979, 20.133], [10.144, 3.68, 20.636], [8.175, 10.387, 22.552], [2.94, 7.571, 19.158], [6.425, 5.173, 24.509], [9.352, 2.464, 17.283], [2.645, 2.572, 17.008], [7.912, 5.858, 16.283], [1.174, 10.388, 22.548], [6.043, 9.249, 17.699], [9.929, 7.985, 24.558], [4.748, 10.386, 20.394], [4.679, 9.133, 24.133], [1.174, 2.412, 22.741], [1.388, 10.366, 20.434], [4.777, 0.473, 18.492], [6.909, 6.393, 20.919], [8.165, 10.466, 18.094], [6.427, 6.547, 23.036], [4.676, 2.414, 22.742], [9.925, 6.548, 23.034], [6.426, 10.423, 24.511], [2.927, 10.426, 24.5], [9.516, 7.518, 17.863], [2.924, 2.735, 24.556], [5.637, 6.672, 14.303], [2.779, 4.319, 17.811], [9.738, 6.294, 20.804], [9.926, 2.735, 24.559], [6.042, 0.398, 16.312], [3.318, 8.116, 14.881], [0.385, 4.139, 18.317], [4.949, 4.173, 14.453], [9.686, 0.061, 13.202], [8.312, 2.354, 19.626], [1.987, 0.344, 12.436], [10.112, 2.42, 19.007], [6.0, 5.212, 17.919], [6.85, 8.396, 15.972], [6.733, 7.315, 18.258], [1.179, 8.778, 19.235], [2.431, 1.689, 13.78], [10.457, 5.082, 15.513], [6.182, 3.07, 16.396], [6.49, 9.298, 19.88], [9.568, 10.043, 15.806], [7.453, 7.067, 14.889], [4.361, 3.761, 20.594], [0.995, 2.619, 14.186], [9.685, 4.258, 13.97], [3.203, 3.001, 12.468], [4.216, 5.712, 19.035], [3.38, 5.556, 13.994], [7.929, 1.423, 16.115], [8.339, 5.487, 13.753], [3.212, 9.1, 20.543]]}, "structure_after_r2SCAN": {"cell_angstrom": [10.5, 10.5, 30.0], "elements": "Si Si Si O O O O O Si O O O O O O O O O Si O Si O O O Si O O O O O Si O Si O O Si Si O Si Si Si O O O Si O O O Si O O Si O Si Si O O O O O O O O Si O O O Si Si O Si Si Hf O O Hf Hf O Hf O O O O O O Hf O Hf O Hf Hf O O Hf Hf O O O O Hf O O Hf O O O O Hf Hf Hf O Hf O O O O O Hf O O O O O Hf O Hf Hf O Hf O O O Hf O Hf O O O O O Hf O O O O O Ce O O O Nb Ce O O O Nb O O O O Nb Ce O Nb O O O Ce O O", "tags": "10100011001001011011010010101011010110001111011001101101000110010101100012212221222112122222121212221112112111221111212111212122111122222121112111111111111111111111111111", "positions_angstrom": [[4.702, 8.588, 11.327], [5.356, 6.507, 6.057], [5.534, 1.611, 9.348], [4.18, 5.397, 5.896], [1.628, 4.806, 5.824], [1.114, 8.47, 7.991], [4.827, 2.426, 10.503], [5.617, 4.168, 12.291], [8.049, 5.33, 6.269], [6.78, 2.412, 8.722], [1.652, 8.944, 16.654], [6.089, 2.103, 6.205], [2.906, 4.525, 8.12], [4.514, 8.42, 17.809], [0.042, 10.028, 6.192], [7.604, 1.113, 12.04], [4.109, 7.521, 12.35], [6.75, 5.894, 5.464], [2.871, 5.57, 9.366], [9.058, 8.139, 14.025], [1.043, 8.726, 6.399], [5.434, 7.935, 10.029], [2.514, 9.02, 5.84], [9.442, 9.755, 8.525], [0.67, 1.735, 9.657], [4.476, 9.098, 7.743], [3.482, 9.454, 10.751], [7.927, 3.803, 6.777], [2.79, 0.216, 15.024], [8.487, 1.21, 6.974], [9.099, 0.419, 11.753], [0.82, 9.244, 10.496], [0.017, 8.71, 9.149], [0.884, 3.286, 9.897], [3.513, 2.834, 6.183], [2.3, 9.18, 15.193], [10.073, 9.395, 14.265], [0.571, 7.324, 5.738], [4.574, 1.642, 6.556], [4.758, 7.742, 8.577], [4.362, 3.684, 11.385], [10.016, 1.265, 10.737], [6.125, 0.221, 9.922], [4.313, 2.272, 14.706], [0.358, 5.767, 6.177], [2.053, 0.962, 9.932], [1.084, 8.847, 14.136], [5.62, 6.753, 7.64], [9.351, 6.058, 8.703], [1.45, 5.73, 10.16], [9.346, 4.952, 9.889], [4.083, 9.208, 6.162], [3.882, 4.928, 10.466], [0.31, 4.63, 10.565], [9.804, 0.37, 7.396], [9.642, 7.423, 9.496], [4.896, 7.964, 5.438], [0.142, 5.61, 7.798], [4.504, 1.344, 8.161], [8.361, 9.6, 11.071], [9.422, 9.218, 19.82], [0.369, 1.413, 8.101], [4.37, 0.25, 5.738], [4.188, 7.035, 13.884], [9.456, 5.36, 5.442], [4.744, 3.307, 18.322], [3.315, 7.041, 8.743], [2.082, 10.211, 10.946], [6.898, 10.326, 11.271], [8.207, 6.273, 7.589], [3.06, 4.377, 6.497], [7.349, 2.369, 7.186], [8.429, 4.488, 20.489], [10.166, 5.257, 24.352], [6.67, 8.064, 24.408], [8.367, 7.516, 19.592], [1.42, 9.215, 23.976], [10.168, 10.507, 24.353], [8.417, 3.964, 23.981], [8.6, 5.333, 18.683], [1.418, 7.745, 22.586], [1.416, 5.221, 22.394], [3.167, 5.257, 24.348], [2.58, 3.873, 19.721], [5.834, 9.455, 12.128], [3.168, 1.382, 22.878], [0.114, 4.456, 12.156], [8.42, 9.214, 23.981], [6.665, 2.814, 24.408], [6.667, 1.378, 22.883], [1.418, 3.965, 23.976], [8.416, 2.494, 22.594], [6.532, 1.27, 20.818], [3.169, 6.631, 22.878], [8.29, 0.394, 20.043], [4.926, 10.47, 22.395], [1.799, 6.237, 18.266], [3.169, 8.067, 24.403], [4.923, 5.222, 22.396], [4.918, 3.965, 23.978], [0.865, 0.84, 18.522], [2.831, 6.509, 20.76], [1.225, 5.353, 20.165], [8.419, 7.744, 22.592], [4.541, 5.09, 16.409], [8.807, 2.781, 14.333], [8.417, 5.218, 22.398], [10.481, 9.459, 17.7], [9.994, 5.69, 17.188], [4.753, 1.883, 16.774], [4.921, 7.746, 22.59], [10.166, 1.379, 22.881], [3.259, 1.257, 20.718], [10.295, 1.084, 20.721], [6.543, 4.07, 19.973], [10.364, 3.775, 20.494], [8.417, 10.469, 22.398], [3.141, 7.661, 19.018], [6.667, 5.255, 24.355], [9.575, 2.537, 17.172], [2.861, 2.696, 16.826], [8.08, 5.899, 16.187], [1.416, 10.47, 22.394], [6.246, 9.294, 17.55], [10.171, 8.067, 24.404], [4.995, 10.466, 20.247], [4.922, 9.215, 23.979], [1.416, 2.494, 22.587], [1.644, 10.469, 20.287], [4.98, 0.522, 18.34], [7.156, 6.459, 20.766], [8.367, 10.572, 17.949], [6.669, 6.629, 22.882], [4.919, 2.496, 22.589], [10.167, 6.63, 22.88], [6.668, 10.505, 24.357], [3.169, 10.508, 24.347], [9.748, 7.584, 17.737], [3.166, 2.817, 24.402], [5.82, 6.726, 14.184], [3.028, 4.415, 17.673], [9.983, 6.4, 20.662], [10.168, 2.817, 24.405], [6.217, 0.413, 16.153], [3.53, 8.144, 14.859], [0.619, 4.223, 18.186], [5.224, 4.209, 14.335], [9.798, 0.049, 13.152], [8.539, 2.44, 19.492], [2.064, 0.4, 12.418], [10.357, 2.505, 18.87], [6.244, 5.315, 17.812], [7.065, 8.428, 15.837], [6.981, 7.393, 18.144], [1.384, 8.848, 19.167], [2.577, 1.745, 13.725], [10.607, 5.121, 15.387], [6.422, 3.051, 16.291], [6.719, 9.396, 19.734], [9.79, 10.064, 15.733], [7.656, 7.084, 14.761], [4.577, 3.796, 20.443], [1.115, 2.634, 14.145], [9.826, 4.25, 13.89], [3.266, 3.056, 12.423], [4.423, 5.763, 18.908], [3.581, 5.559, 13.985], [8.117, 1.445, 15.995], [8.425, 5.434, 13.679], [3.46, 9.197, 20.378]]}, "run_times": ["melt and quench of 2 cells with the learned potential PET-MAD, 64 runs (170 atoms): 2,594 to 6,460 s each on 4 vCPUs (AMD EPYC, Intel Xeon).", "r²SCAN relaxation, 128 runs (170 atoms): 470 to 13,228 s each on 16 vCPUs (AMD EPYC, Intel Xeon).", "HSE06 single point, 4 runs (170 atoms): 803 to 1,091 s each on 16 vCPUs (AMD EPYC)."]}